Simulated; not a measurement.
{"formula": "AlSb", "space_group": "F-43m", "property": "point defect", "of": {"defect": "Sb vacancy"}, "method": {"name": "r²SCAN+rVV10 supercell at one k-point, searched from several starting structures in PBEsol, corrected for its size, and set against HSE06's band edges, with the energies of the states that are stable or nearly so from a larger supercell of 128 atoms", "program": "VASP 6.6.1, with our DFT code for the band edges and the permittivity, and pydefect 0.10.1 for the correction", "known_error": "Seven anion vacancies' levels were 0.6 eV from measured ones on average; formation energies were 0.5 eV off for Schottky and Frenkel pairs, nearly all in halides, and a like calculation of neutral oxygen vacancies was 0.8 eV off; those tests had no larger supercell."}, "notes": ["Charges from +3 to −3 were calculated, in a supercell of 54 atoms whose images lie 13.1 Å apart. There, at one mean-value k-point, away from Γ, VASP relaxed 20 defect structures with PBEsol, and then, with r²SCAN+rVV10, the best at each charge that the defect held. A relaxation stops, often at its first step in the second functional, once it is predicted to gain under 4 meV more in the first or 8 meV in the second, and that gain is counted. One that runs out of steps may have up to 50 meV left. The size correction (after Kumagai and Oba) uses a static permittivity of 11.4.", "The remaining notes are on the crystal's structure and ground state.", "The gap in r²SCAN+rVV10 is typically 20 to 30% too narrow, by our tests.", "With spin–orbit coupling a gap in r²SCAN+rVV10 is usually too narrow, so it needn't be nearer the real one than the gap without."], "caution": "Some of these results are doubtful; see the notes after them.", "values": {"host_band_gap_eV": 1.76, "stable_charges": [1, 0, -1, -2, -3], "further_charges_may_be_stable": true, "transition_levels": [{"charges": "+1/0", "above_valence_band_eV": 0.7, "below_conduction_band_eV": 1.06}, {"charges": "0/-1", "above_valence_band_eV": 0.81, "below_conduction_band_eV": 0.96}, {"charges": "-1/-2", "above_valence_band_eV": 1.0, "below_conduction_band_eV": 0.76}, {"charges": "-2/-3", "above_valence_band_eV": 1.02, "below_conduction_band_eV": 0.74}], "formation_energy_with_fermi_level_at_valence_band_top_eV": {"+1": 2.79, "0": 3.48, "-1": 4.29, "-2": 5.29, "-3": 6.32}, "formation_energy_with_fermi_level_in_mid_gap_eV": 3.41, "growth_for_these_energies": {"favours_the_defect": "most", "chemical_potentials_from_elements_at_0_K_eV": {"Sb": -0.48}, "in_equilibrium_with": ["elemental Al"]}, "opposite_growth": {"chemical_potentials_from_elements_at_0_K_eV": {"Sb": 0.0}, "in_equilibrium_with": ["elemental Sb"], "adds_to_formation_energy_eV": 0.48}, "unpaired_electrons": {"+1": 0, "0": 1, "-1": 0, "-2": 1, "-3": 0}, "capture_of_a_carrier": {"charge_before": 0, "captures": "electron", "zero_phonon_line_eV": 0.96, "relaxation_energy_eV": 0.38, "mean_phonon_energy_meV": 20, "huang_rhys_factor": 18.8, "classical_barrier_to_nonradiative_capture_eV": 0.21, "emission_peak_if_radiative_eV": 0.57, "emission_width_at_300_K_eV": 0.34}}, "structure": {"cell": {"a": 6.158}, "sites": [["Al", "4a", 0, 0, 0], ["Sb", "4c", 0.25, 0.25, 0.25]], "relaxed_in": "r²SCAN+rVV10", "starting_structure": "a measured one from the Crystallography Open Database"}, "ground_state": {"method": "r²SCAN+rVV10", "program": "our DFT code", "energy_above_hull_meV_per_atom": 0, "magnetic_order": "none"}, "notes_on_the_results": {"notes": ["Aligned by the mean electrostatic potential, HSE06's valence-band top lies 0.21 eV below r²SCAN+rVV10's, and its conduction-band bottom 0.13 eV above r²SCAN+rVV10's, whose gap is 1.42 eV with the supercell's settings. These values leave out spin–orbit coupling, which narrows the ground state's gap by 0.21 eV. Unless it is said below, a deep level stays put while those edges move, so its depth changes by that edge's shift.", "With r²SCAN+rVV10, VASP also relaxed the states that are stable or nearly so in a larger supercell, of 128 atoms whose images lie 17.4 Å apart, and corrected them likewise. That changed their energies by +0.03 eV at +1, +0.01 eV at 0, +0.09 eV at −1, +0.18 eV at −2 and +0.11 eV at −3. The results include those changes, while the structures, the relaxation that follows a capture and any other state's energy are the first cell's. Counting from the valence-band top, the first cell alone gave (+1/0) at 0.73 eV; (0/−1) at 0.73 eV; (−1/−2) at 0.91 eV; (−2/−3) at 1.10 eV.", "At a charge of +1, its 4 nearest Al (at first 2.67 Å away) move by up to 0.5 Å outwards and 0.4 Å inwards. At a charge of 0, with one unpaired electron and 51% of the atoms' spin on two Al, its 4 nearest Al (at first 2.67 Å away) move by up to 0.4 Å outwards and 0.8 Å inwards. At a charge of −1, one Al atom nearby moves 1.3 Å towards the site, and then has 2 Al at 2.80 to 2.86 Å and 3 Sb at 2.83 to 3.17 Å. At a charge of −2, with one unpaired electron and 38% of the atoms' spin on two Sb, one Al atom nearby moves 2.9 Å, into the empty site, and then has 3 Al at 2.54 to 2.61 Å. At a charge of −3, one Al atom nearby moves 2.9 Å, into the empty site, and then has 3 Al at 2.53 Å.", "At a charge of 0 the defect can capture an electron from the conduction-band bottom, which frees 0.96 eV. The atoms then move, by 3.9 amu^½ Å in mass-weighted distance, and give 0.38 eV to phonons, so the emission peaks at 0.57 eV. Of that relaxation, 0.03 eV is the correction for the cell's size, mostly for the ions' polarisation beyond it. The motion and its forces are only those within the cell. By the forces that set off that motion, the phonons' mean energy is 20 meV, and so the Huang–Rhys factor is 19. That makes the band 0.21 eV wide at half its height in the cold, and 0.34 eV at 300 K. The two states' parabolas cross 0.21 eV up, which is the classical barrier to capture without light. Any error in HSE06's gap passes into these energies. Stiff modes rule the phonons' mean energy, so the Huang–Rhys factor is a lower bound. In our tests in GaN, this method's emission peaks were 0.15 to 0.9 eV too low.", "Not every starting structure settled in the search for a distortion that traps a hole at a charge of −1, so a lower state at a charge of 0 may have been missed.", "With the Fermi level at the conduction-band bottom, Al on Sb's site and a distant vacancy of Al together cost 0.6 eV less, so there this vacancy may turn into such a pair.", "The size correction reaches 1.8 eV in the first supercell, so the energy at a charge of −3 is less sure. The charges 0, −1 and −2 are stable by 0.10 eV at most, which is within this method's error, so they may not all be stable. At a charge of −2 and −3 it has in effect become Al on Sb's site beside a vacancy of Al. No barrier to that change was calculated, so a plain vacancy may persist, with other levels. Only the nearest neighbours are listed, so longer bonds may be left out."]}, "run_times": {"this_property": ["Our DFT code, r²SCAN single point, 2 runs (2 atoms): 2 s (6×6×6 k-mesh) and 2 s (9×9×9 k-mesh) on 4 vCPUs (AMD EPYC).", "Our DFT code, r²SCAN single point with band energies, 3 runs (2 atoms): from 2 s (6×6×6 k-mesh, bands at 46 k-points) to 3 s (6×6×6 k-mesh, bands at 19 k-points) on 4 vCPUs (AMD EPYC), summing to 7 s.", "Our DFT code, HSE06 single point with band energies (2 atoms, 6×6×6 k-mesh, bands at 3 k-points): 6 s on 16 vCPUs (AMD EPYC).", "Our DFT code, r²SCAN DFPT Γ-point phonons, permittivity and Born charges with their ground state (2 atoms, 6×6×6 k-mesh, 11×11×11 k-mesh for the density and further k-points of its own for the field's response): 11 s on 4 vCPUs (AMD EPYC).", "pydefect, finite-size charge corrections, 27 runs: 2 to 3 s each on 4 vCPUs, summing to 56 s.", "Its runs, timed or not, include those on the perfect crystal, and any on an element, but not those behind its hull of competing phases."]}}